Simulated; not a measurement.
{"series": "Ions by the loss of H from CHₙBr, in the gas", "what_changes": "the number of H ligands, n", "about": "These values are gathered from the members' own records, and the series may have further members that aren't given here. A pair of members is compared in the methods that have both. The methods disagree on it if two put it in opposite orders, each by more than any stated margin, and it's otherwise too close to tell if one is within that margin. Signs are counted likewise. A percentage is null where the mean size is within the margin. Agreement between methods doesn't show that they're right.", "quantities": [{"quantity": "the threshold at 0 K of dissociative attachment, with the electron on what is lost, in eV", "methods_and_checks": ["A threshold is the least energy that an electron has to bring for the parts at rest, with no barrier or resonance calculated, and a negative one means that the step gives out energy. Single points in PySCF, in a triple-zeta basis with diffuse functions (quadruple zeta for CCSD(T)), on ωB97X-D3(BJ) structures, with a shared spin–orbit shift and, unless the value is vertical, zero-point energy. A member may never have been made. Each ion has the lowest form that any start reached. Other isomers weren't searched for, and may lie lower. Thresholds of attachment aren't checked against measurements."], "members": [{"member": "e⁻ + CHBr → CBr + H⁻", "note": "The methods disagree on the spin of CHBr: the triplet is lower in PBE0-D3(BJ), by up to 0.05 eV. The relaxed CHBr is taken as the singlet in every method. In the reference determinant of CCSD(T), CHBr is a mixture of spins (⟨S²⟩ is 0.43, against 0.00 for a pure singlet), which makes CCSD(T) less sure.", "ωB97M-V": 2.69, "PBE0-D3(BJ)": 2.71, "r²SCAN-D4": 2.74, "B2GP-PLYP-D3(BJ)": 2.81, "CCSD(T)": 2.65}, {"member": "e⁻ + CH2Br → CHBr + H⁻", "note": "The methods disagree on the spin of CHBr: the triplet is lower in PBE0-D3(BJ), by up to 0.05 eV. The relaxed CHBr is taken as the singlet in every method. In the reference determinant of CCSD(T), CHBr is a mixture of spins (⟨S²⟩ is 0.43, against 0.00 for a pure singlet), which makes CCSD(T) less sure.", "ωB97M-V": 3.58, "PBE0-D3(BJ)": 3.93, "r²SCAN-D4": 3.74, "B2GP-PLYP-D3(BJ)": 3.9, "CCSD(T)": 3.63}, {"member": "e⁻ + CH3Br → CH2Br + H⁻", "ωB97M-V": 3.5, "PBE0-D3(BJ)": 3.53, "r²SCAN-D4": 3.36, "B2GP-PLYP-D3(BJ)": 3.68, "CCSD(T)": 3.54}], "agreement": {"margin": 0.05, "all methods": {"on_each_member's_sign": {"agree": 3, "disagree": 0}, "on_each_pair's_order": {"agree": 3, "disagree": 0}}, "PBE0-D3(BJ) against ωB97M-V": {"on_each_member's_sign": {"agree": 3, "disagree": 0}, "on_each_pair's_order": {"agree": 3, "disagree": 0}, "mean_difference": 0.133, "mean_absolute_difference_as_percent_of_the_mean_size": 4.1, "mean_absolute_difference_in_changes_between_members_as_percent_of_their_mean_size": 37.1}, "r²SCAN-D4 against ωB97M-V": {"on_each_member's_sign": {"agree": 3, "disagree": 0}, "on_each_pair's_order": {"agree": 3, "disagree": 0}, "mean_difference": 0.0233, "mean_absolute_difference_as_percent_of_the_mean_size": 3.6, "mean_absolute_difference_in_changes_between_members_as_percent_of_their_mean_size": 33.7}, "B2GP-PLYP-D3(BJ) against ωB97M-V": {"on_each_member's_sign": {"agree": 3, "disagree": 0}, "on_each_pair's_order": {"agree": 3, "disagree": 0}, "mean_difference": 0.207, "mean_absolute_difference_as_percent_of_the_mean_size": 6.3, "mean_absolute_difference_in_changes_between_members_as_percent_of_their_mean_size": 22.5}, "CCSD(T) against ωB97M-V": {"on_each_member's_sign": {"agree": 3, "disagree": 0}, "on_each_pair's_order": {"agree": 3, "disagree": 0}, "mean_difference": 0.0167, "mean_absolute_difference_as_percent_of_the_mean_size": 1.3, "mean_absolute_difference_in_changes_between_members_as_percent_of_their_mean_size": 10.1}}}, {"quantity": "the threshold at 0 K of dissociative ionisation, in eV", "methods_and_checks": ["A threshold is the least energy that an electron has to bring for the parts at rest, with no barrier or resonance calculated, and a negative one means that the step gives out energy. Single points in PySCF, in a triple-zeta basis with diffuse functions (quadruple zeta for CCSD(T)), on ωB97X-D3(BJ) structures, with a shared spin–orbit shift and, unless the value is vertical, zero-point energy. A member may never have been made. Each ion has the lowest form that any start reached. Other isomers weren't searched for, and may lie lower. The check that follows covers only the members that are marked as within it. On 16 measured thresholds of dissociative ionisation (of halomethanes, three hydrides and three carbonyls), ωB97M-V is off by a mean of 0.25 eV (2.1%), which passes the limit of 3% that was set beforehand, as do its trends."], "members": [{"member": "e⁻ + CHBr → CBr⁺ + H + 2 e⁻", "note": "It's within the check. The methods disagree on the spin of CHBr: the triplet is lower in PBE0-D3(BJ), by up to 0.05 eV. The relaxed CHBr is taken as the singlet in every method. In the reference determinant of CCSD(T), CHBr is a mixture of spins (⟨S²⟩ is 0.43, against 0.00 for a pure singlet), which makes CCSD(T) less sure.", "ωB97M-V": 12.14, "PBE0-D3(BJ)": 12.21, "r²SCAN-D4": 12.35, "B2GP-PLYP-D3(BJ)": 12.04, "CCSD(T)": 12.0}, {"member": "e⁻ + CH2Br → CHBr⁺ + H + 2 e⁻", "ωB97M-V": 13.33, "PBE0-D3(BJ)": 13.35, "r²SCAN-D4": 13.35, "B2GP-PLYP-D3(BJ)": 13.24, "CCSD(T)": 13.29}, {"member": "e⁻ + CH3Br → CH2Br⁺ + H + 2 e⁻", "note": "It's within the check.", "ωB97M-V": 12.82, "PBE0-D3(BJ)": 12.83, "r²SCAN-D4": 12.83, "B2GP-PLYP-D3(BJ)": 12.76, "CCSD(T)": 12.82}], "agreement": {"margin": 0.05, "all methods": {"on_each_member's_sign": {"agree": 3, "disagree": 0}, "on_each_pair's_order": {"agree": 3, "disagree": 0}}, "PBE0-D3(BJ) against ωB97M-V": {"on_each_member's_sign": {"agree": 3, "disagree": 0}, "on_each_pair's_order": {"agree": 3, "disagree": 0}, "mean_difference": 0.0333, "mean_absolute_difference_as_percent_of_the_mean_size": 0.3, "mean_absolute_difference_in_changes_between_members_as_percent_of_their_mean_size": 5.0}, "r²SCAN-D4 against ωB97M-V": {"on_each_member's_sign": {"agree": 3, "disagree": 0}, "on_each_pair's_order": {"agree": 3, "disagree": 0}, "mean_difference": 0.08, "mean_absolute_difference_as_percent_of_the_mean_size": 0.6, "mean_absolute_difference_in_changes_between_members_as_percent_of_their_mean_size": 16.8}, "B2GP-PLYP-D3(BJ) against ωB97M-V": {"on_each_member's_sign": {"agree": 3, "disagree": 0}, "on_each_pair's_order": {"agree": 3, "disagree": 0}, "mean_difference": -0.0833, "mean_absolute_difference_as_percent_of_the_mean_size": 0.7, "mean_absolute_difference_in_changes_between_members_as_percent_of_their_mean_size": 3.4}, "CCSD(T) against ωB97M-V": {"on_each_member's_sign": {"agree": 3, "disagree": 0}, "on_each_pair's_order": {"agree": 3, "disagree": 0}, "mean_difference": -0.06, "mean_absolute_difference_as_percent_of_the_mean_size": 0.5, "mean_absolute_difference_in_changes_between_members_as_percent_of_their_mean_size": 11.8}}}, {"quantity": "the threshold at 0 K of dissociative attachment, with the electron on what remains, in eV", "methods_and_checks": ["A threshold is the least energy that an electron has to bring for the parts at rest, with no barrier or resonance calculated, and a negative one means that the step gives out energy. Single points in PySCF, in a triple-zeta basis with diffuse functions (quadruple zeta for CCSD(T)), on ωB97X-D3(BJ) structures, with a shared spin–orbit shift and, unless the value is vertical, zero-point energy. A member may never have been made. Each ion has the lowest form that any start reached. Other isomers weren't searched for, and may lie lower. Thresholds of attachment aren't checked against measurements."], "members": [{"member": "e⁻ + CHBr → CBr⁻ + H", "note": "The methods disagree on the spin of CHBr: the triplet is lower in PBE0-D3(BJ), by up to 0.05 eV. The relaxed CHBr is taken as the singlet in every method. In the reference determinant of CCSD(T), CHBr is a mixture of spins (⟨S²⟩ is 0.43, against 0.00 for a pure singlet), which makes CCSD(T) less sure.", "ωB97M-V": 1.99, "PBE0-D3(BJ)": 1.74, "r²SCAN-D4": 1.79, "B2GP-PLYP-D3(BJ)": 1.86, "CCSD(T)": 1.92}, {"member": "e⁻ + CH2Br → CHBr⁻ + H", "ωB97M-V": 2.92, "PBE0-D3(BJ)": 2.93, "r²SCAN-D4": 2.9, "B2GP-PLYP-D3(BJ)": 2.92, "CCSD(T)": 2.88}, {"member": "e⁻ + CH3Br → CH2Br⁻ + H", "ωB97M-V": 3.36, "PBE0-D3(BJ)": 3.38, "r²SCAN-D4": 3.34, "B2GP-PLYP-D3(BJ)": 3.39, "CCSD(T)": 3.36}], "agreement": {"margin": 0.05, "all methods": {"on_each_member's_sign": {"agree": 3, "disagree": 0}, "on_each_pair's_order": {"agree": 3, "disagree": 0}}, "PBE0-D3(BJ) against ωB97M-V": {"on_each_member's_sign": {"agree": 3, "disagree": 0}, "on_each_pair's_order": {"agree": 3, "disagree": 0}, "mean_difference": -0.0733, "mean_absolute_difference_as_percent_of_the_mean_size": 3.4, "mean_absolute_difference_in_changes_between_members_as_percent_of_their_mean_size": 19.7}, "r²SCAN-D4 against ωB97M-V": {"on_each_member's_sign": {"agree": 3, "disagree": 0}, "on_each_pair's_order": {"agree": 3, "disagree": 0}, "mean_difference": -0.08, "mean_absolute_difference_as_percent_of_the_mean_size": 2.9, "mean_absolute_difference_in_changes_between_members_as_percent_of_their_mean_size": 13.1}, "B2GP-PLYP-D3(BJ) against ωB97M-V": {"on_each_member's_sign": {"agree": 3, "disagree": 0}, "on_each_pair's_order": {"agree": 3, "disagree": 0}, "mean_difference": -0.0333, "mean_absolute_difference_as_percent_of_the_mean_size": 1.9, "mean_absolute_difference_in_changes_between_members_as_percent_of_their_mean_size": 11.7}, "CCSD(T) against ωB97M-V": {"on_each_member's_sign": {"agree": 3, "disagree": 0}, "on_each_pair's_order": {"agree": 3, "disagree": 0}, "mean_difference": -0.0367, "mean_absolute_difference_as_percent_of_the_mean_size": 1.3, "mean_absolute_difference_in_changes_between_members_as_percent_of_their_mean_size": 5.1}}}]}